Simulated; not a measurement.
{"formula": "SrHfRh2", "space_group": "P4/mmm", "property": "plasma frequency and Fermi velocity", "method": {"name": "r²SCAN", "program": "The DFT code and BoltzTraP2 26.3.1", "known_error": "In our tests on 28 metals, its plasma frequencies missed the measured ones by 13% in the median and were mostly too high, most of all in the magnets Fe and FeSn, at 1.7 and 2.6 times the measured."}, "notes": ["BoltzTraP2 interpolated the bands from 594 irreducible k-points. The sums over the Fermi surface are at 300 K, without spin–orbit coupling. The plasma frequency is Drude's, unscreened. All electrons are taken to have one mean free path λ, which isn't calculated. Correlations that make electrons heavier are left out."], "values": {"plasma_frequency_eV": 4.33, "rms_fermi_velocity_1e5_m_per_s": 6.42, "resistivity_times_mean_free_path_1e-16_ohm_m2": 17.9, "lowest_plasma_frequency_eV": 4.28, "highest_plasma_frequency_eV": 4.42, "resistivity_times_mean_free_path_along_best_axis_1e-16_ohm_m2": 16.0, "resistivity_times_mean_free_path_along_worst_axis_1e-16_ohm_m2": 19.1}, "structure": {"cell": {"a": 3.282, "c": 7.41}, "sites": [["Sr", "1a", 0, 0, 0], ["Hf", "1b", 0, 0, 0.5], ["Rh", "2h", 0.5, 0.5, 0.3]], "relaxed_in": "r²SCAN", "starting_structure": "a calculated one from the Alexandria database"}, "ground_state": {"method": "r²SCAN", "program": "dft", "energy_above_hull_meV_per_atom": 56, "magnetic_order": "none"}, "notes_on_the_results": {"notes": ["The plasma frequency is 4.28 eV in the ab plane and 4.42 along c, with a root mean square of 4.33. On their own k-mesh, these sums have 0.35 states per eV and atom at the Fermi level.", "The resistivity times λ is 19.1 × 10⁻¹⁶ Ω m² in the ab plane and 16.0 along c, with a harmonic mean of 17.9."]}, "run_times": {"this_property": ["r²SCAN single point with band energies, 5 runs (4 atoms, 576 k-points): from 11 s (bands at 105 k-points) to 18 s (bands at 320 k-points) on 4 vCPUs (AMD EPYC), summing to 80 s.", "BoltzTraP2, band interpolation and Boltzmann transport, 3 runs (4 atoms, 6 bands): from 12 s (234 irreducible k-points) to 18 s (594 irreducible k-points) on 4 vCPUs (Intel Xeon), summing to 43 s.", "Together these used 8.2 vCPU-minutes."]}}